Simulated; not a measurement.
{"formula": "CdSe", "space_group": "P6_3mc", "property": "the elastic constants, and the bulk, shear and Young's moduli", "method": {"name": "small strains, starting from the crystal as relaxed in revPBE+D3", "program": "our DFT code", "run_in": "revPBE+D3", "as_run": ["Our DFT code strained the relaxed crystal, in revPBE+D3."], "in_general": "The cell is strained slightly along each independent direction, its atoms are relaxed, and the elastic constants are read from the stresses, in the ground state's own method and magnetic order. The moduli are Hill's means for a dense polycrystal at 0 K. They say how a perfect crystal gives at first, and nothing of when it yields or breaks. Our DFT code, VASP or ABINIT gives the forces and stresses, and our own scripts fit the constants to them. Outside our DFT code they also relax the atoms, and they correct VASP's stress for its cutoff."}, "notes": ["Our DFT code strained the relaxed crystal, in revPBE+D3."], "structure": {"cell": {"a": 4.306, "c": 7.039}, "sites": [["Cd", "2b", "1/3", "2/3", 0], ["Se", "2b", "1/3", "2/3", 0.3752]], "relaxed_in": "revPBE+D3", "starting_structure": "a measured one from the Crystallography Open Database"}, "values": {"bulk_modulus_in_GPa": 50, "shear_modulus_in_GPa": 12, "Young's_modulus_in_GPa": 33}, "notes_on_the_results": {"notes": ["Elastic constants in GPa (atoms relaxed under strains of about 1%, x along a and y in the plane of a and b): C₁₁ = 66.2, C₁₂ = 45.3, C₁₃ = 38.2, C₃₃ = 78.5, C₄₄ = 10.0.", "A polycrystal, by Hill's mean: bulk modulus 50.5 GPa, shear modulus 11.7 GPa, Young's modulus 32.5 GPa, Poisson's ratio 0.39."]}, "run_times": {"this_calculation": ["Our DFT code, revPBE+D3 relaxation in a fixed cell for the elastic constants, 3 runs (4 atoms, 600 k-points, 2 steps): 11 to 29 s each on 4 vCPUs (Intel Xeon), summing to 54 s.", "Our DFT code, revPBE+D3 relaxation in a fixed cell for the elastic constants, 2 runs (4 atoms, 600 k-points, 4 steps): 93 to 94 s each on 16 vCPUs (Intel Xeon).", "Together these used 53 vCPU-minutes."]}}